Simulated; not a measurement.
{"formula": "ScPaTe4", "space_group": "P2/m", "property": "band gap", "method": {"name": "HSE06, without phonons or spin–orbit coupling, but for the values that name the coupling", "program": "dft", "known_error": "In our three tests on gaps that end in an empty f level, HSE06 without spin–orbit coupling lay 0 to 1.1 eV above the measured optical gap."}, "notes": ["HSE06's band edges were sought on its k-mesh, at points where the ground state's bands lie at or near their edges, and where its own levels pointed to a narrower gap. So a place that symmetry doesn't fix is usually taken from those bands, and is only rough.", "The change that spin–orbit coupling makes to the gap is from HSE06 made self-consistent with it.", "Coordinates of k are in the reciprocal axes of the conventional cell.", "The remaining notes are on the crystal's structure and ground state.", "Few compounds of Pa have been made, so a missing competing phase is likelier than usual."], "structure": {"cell": {"a": 6.737, "b": 4.246, "c": 7.183, "beta": 90.28}, "sites": [["Sc", "1a", 0, 0, 0], ["Pa", "1f", 0, 0.5, 0.5], ["Te", "2m", 0.2608, 0, 0.673], ["Te", "2n", 0.2501, 0.5, 0.1618]], "relaxed_in": "r²SCAN+rVV10", "starting_structure": "a calculated one from the Alexandria database"}, "values": {"band_gap_eV": 1.47, "gap_type": "indirect", "valence_top_at": "near k = (0.04, 0, −0.38)", "conduction_bottom_at": "zone-boundary point k = (0.5, 0.5, 0)", "least_direct_gap_eV": 1.59, "least_direct_gap_at": "near k = (0.04, 0, −0.45)", "band_gap_with_spin_orbit_eV": 1.32, "least_direct_gap_with_spin_orbit_eV": 1.46}, "ground_state": {"method": "r²SCAN+rVV10", "program": "dft", "energy_above_hull_meV_per_atom": 26, "band_gap_eV": 0.87, "band_gap_with_spin_orbit_eV": 0.71, "magnetic_order": "none"}, "run_times": {"this_property": ["HSE06 single point with band energies, 2 runs (6 atoms): 59 s (24 k-points, bands at 4 k-points) and 2.5 min (80 k-points, bands at 8 k-points) on 16 vCPUs (Intel Xeon).", "HSE06+SOC single point with band energies (6 atoms, 24 k-points, bands at 4 k-points): 5.5 min on 16 vCPUs (Intel Xeon).", "Together these used 2.4 vCPU-hours."]}}